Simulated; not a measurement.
{"formula": "CrFePd14", "space_group": "P4/mmm", "property": "magnetocrystalline anisotropy and orbital moments", "method": {"name": "r²SCAN with spin–orbit coupling, in the projected form, by second variation, summed by tetrahedra", "program": "dft", "known_error": "On 20 ferromagnetic metals in our tests, given their measured structures and orders, it had the measured easy direction for 16 and the anisotropy constant within a factor of two for 10, but another order can reverse its sign. r²SCAN has no unique form for spins that can tilt. On 60 random magnets with small cells, in the DFT code but with smearing, older PAW data and coarser k-meshes, the spin–orbit part in its multicollinear form, which we trust less, differed from the projected form's by a median of 21%, and had the other sign for 6. In the projected form, second variation came within 10% of self-consistent runs for 56 of the 58 of those that had both."}, "notes": ["In the calculated order, spins are opposed in all of the Cr–Fe pairs at 3.90 Å and in none of the Cr–Cr pairs at 5.52 Å. The real crystal's pattern can be another.", "The anisotropy is for 0 K, and includes the dipolar energy. We haven't tested the orbital moments against measurements.", "An element's sites are numbered as they come in the structure.", "The remaining notes are on the crystal's structure and ground state.", "r²SCAN puts the magnetic metals Cr, Fe and Co too low in energy beside many of their compounds, so one that has been made can seem unstable, most of all where that element is among its competing phases.", "r²SCAN can give a metal moments that are too large, or that the real one lacks, and can choose the wrong order."], "structure": {"cell": {"a": 5.521, "c": 7.741}, "sites": [["Cr", "1a", 0, 0, 0], ["Fe", "1c", 0.5, 0.5, 0], ["Pd", "1b", 0, 0, 0.5], ["Pd", "1d", 0.5, 0.5, 0.5], ["Pd", "2e", 0, 0.5, 0.5], ["Pd", "2f", 0, 0.5, 0], ["Pd", "8r", 0.251, 0.251, 0.2429]], "relaxed_in": "r²SCAN", "starting_structure": "a calculated one from the Alexandria database"}, "values": {"anisotropy_constant_MJ_per_m3": -0.39, "anisotropy_energy_meV_per_magnetic_atom": -0.29, "easy_plane_at_right_angles_to": "c", "direction_is_clear_of_the_k_point_error": true, "spin_magnetisation_T": 0.16, "orbital_moments_μB": {"spins along c": {"Cr": 0.027, "Fe": 0.054, "Pd1": -0.003, "Pd2": 0.034, "Pd3": 0.035, "Pd4": 0.031, "Pd5": 0.035}, "spins along a": {"Cr": 0.032, "Fe": 0.067, "Pd1": -0.006, "Pd2": 0.029, "Pd3": 0.034, "Pd4": 0.033, "Pd5": 0.035}}}, "ground_state": {"method": "r²SCAN", "program": "dft", "energy_above_hull_meV_per_atom": 12, "magnetic_order": "ferrimagnetic"}, "notes_on_the_results": {"notes": ["Spin–orbit coupling is added to the collinear state by second variation. In r²SCAN the spin moments within atomic spheres are Cr −3.27, Fe 3.60, Pd1 0.03, Pd2 0.27, Pd3 0.27, Pd4 0.24, Pd5 0.26 μB. The magnetic atoms are taken to be those of Cr and Fe.", "The spins lie in the plane at right angles to c. Along c they cost 0.289 meV per magnetic atom more, so K = −0.393 MJ/m³, to within about 0.057 from the k-points and how they are summed.", "In meV per magnetic atom, the energy along a less that along c is made of −0.322 from spin–orbit coupling in second variation with smearing, +0.012 from removing the smearing and +0.021 from the dipolar fields between the atoms (without a sample's shape). Half the change in each element's spin–orbit energy is Cr +0.005, Fe −0.124, Pd −0.185. That splits what two elements cause together equally between them, and would add up to the first part if second order were exact.", "Orbital moments are means over a site's atoms, projected on orthogonalised (Löwdin) atomic orbitals, in second variation, and positive where parallel to the atom's spin.", "The anisotropy field 2|K|/M would be 6.2 T, but no field, magnetic hardness or energy product is given as a value where μ₀M is under 0.2 T.", "The dipolar part is summed over the spin density of the run without spin–orbit coupling. It leaves out each atom's field on itself, taking an atom to be all the points that lie nearest to it.", "In its projected form, r²SCAN sees the spin density only along the direction that is being tested, so a tilt of the spins away from that direction has no exchange field.", "The finest k-mesh has 1,960 points. The directions' energies are summed on it by tetrahedra, which have no smearing but converge more slowly with the k-mesh. The density, the spin and orbital moments and the elements' shares have a Gaussian smearing of 0.1 eV. The PAW data and the cutoff, of 561 eV, are the defaults of the DFT code."]}, "run_times": {"this_property": ["r²SCAN single point (16 atoms, 245 k-points, spin-polarised): 45 s on 8 vCPUs (Intel Xeon).", "NumPy and SciPy, dipolar sum over the spin density: 10 s on 8 vCPUs (Intel Xeon).", "r²SCAN single point with force-theorem magnetic anisotropy, continued from the converged state (16 atoms, 245 k-points, 1,960-point k-mesh for the non-self-consistent bands, spin-polarised): 9.7 min on 8 vCPUs (Intel Xeon).", "Together these used 85 vCPU-minutes."]}}